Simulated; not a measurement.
{"formula": "Ba2PdPt3Zn4", "space_group": "P-4m2", "property": "plasma frequency and Fermi velocity", "method": {"name": "r²SCAN", "program": "The DFT code and BoltzTraP2 26.3.1", "known_error": "In our tests on 28 metals, its plasma frequencies missed the measured ones by 13% in the median and were mostly too high, most of all in the magnets Fe and FeSn, at 1.7 and 2.6 times the measured."}, "notes": ["BoltzTraP2 interpolated the bands from 105 irreducible k-points. The sums over the Fermi surface are at 300 K, without spin–orbit coupling. The plasma frequency is Drude's, unscreened. All electrons are taken to have one mean free path λ, which isn't calculated. Correlations that make electrons heavier are left out."], "structure": {"cell": {"a": 4.456, "c": 10.412}, "sites": [["Ba", "2g", 0, 0.5, 0.2455], ["Pd", "1a", 0, 0, 0], ["Pt", "1b", 0.5, 0.5, 0], ["Pt", "2g", 0, 0.5, 0.6271], ["Zn", "1c", 0.5, 0.5, 0.5], ["Zn", "1d", 0, 0, 0.5], ["Zn", "2g", 0, 0.5, 0.8766]], "relaxed_in": "r²SCAN", "starting_structure": "a calculated one from the Alexandria database"}, "values": {"plasma_frequency_eV": 3.32, "rms_fermi_velocity_1e5_m_per_s": 5.86, "resistivity_times_mean_free_path_1e-16_ohm_m2": 28.9, "lowest_plasma_frequency_eV": 2.26, "highest_plasma_frequency_eV": 3.74, "resistivity_times_mean_free_path_along_best_axis_1e-16_ohm_m2": 23.5, "resistivity_times_mean_free_path_along_worst_axis_1e-16_ohm_m2": 53.4}, "ground_state": {"method": "r²SCAN", "program": "dft", "energy_above_hull_meV_per_atom": 19, "magnetic_order": "none"}, "notes_on_the_results": {"notes": ["The plasma frequency is 3.74 eV in the ab plane and 2.26 along c, with a root mean square of 3.32. On their own k-mesh, these sums have 0.25 states per eV and atom at the Fermi level.", "The resistivity times λ is 23.5 × 10⁻¹⁶ Ω m² in the ab plane and 53.4 along c, with a harmonic mean of 28.9."]}, "run_times": {"this_property": ["r²SCAN single point with band energies (10 atoms, 256 k-points, bands at 50 k-points): 33 s on 4 vCPUs (AMD EPYC).", "r²SCAN single point with band energies, 2 runs (10 atoms, 256 k-points): 17 s (bands at 105 k-points) and 36 s (bands at 320 k-points) on 16 vCPUs (AMD EPYC).", "BoltzTraP2, band interpolation and Boltzmann transport, 2 runs (10 atoms, 7 bands): 6 s (50 irreducible k-points) and 6 s (105 irreducible k-points) on 4 vCPUs (AMD EPYC).", "Together these used 17 vCPU-minutes."]}}